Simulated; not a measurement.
{"formula": "RuPtAg", "space_group": "P4/nmm", "property": "Bader charges", "method": {"name": "r²SCAN, with Bader's analysis of the density", "program": "our DFT code", "known_error": "In our tests on over 100 crystals, our DFT code's and VASP's mean charges of an element differed by 0.01 e in the median, and by about 0.3 e at most, in perchlorates, where our DFT code's match a calculation with all the electrons."}, "notes": ["A Bader charge is not an oxidation state: in a salt it's usually smaller, and in an alloy it also counts how the atoms share the space.", "Our own script averages the atoms' charges, and gives any maximum of the density on a bond between two like atoms of a non-metal or metalloid to those atoms.", "Electrons between the atoms, as in an electride, count as an atom's unless the density has a maximum there.", "The values leave out spin–orbit coupling."], "structure": {"origin_choice": 2, "cell": {"a": 2.744, "c": 12.124}, "sites": [["Ru", "2c", 0.25, 0.25, 0.072], ["Pt", "2c", 0.25, 0.25, 0.768], ["Ag", "2c", 0.25, 0.25, 0.4097]], "relaxed_in": "r²SCAN", "starting_structure": "a calculated one from the Alexandria database"}, "values": {"mean_charges_e": {"Ru": 0.22, "Pt": -0.34, "Ag": 0.12}, "mean_basin_volumes_Å3": {"Ru": 13.3, "Pt": 16.8, "Ag": 15.6}}, "ground_state": {"method": "r²SCAN", "program": "our DFT code", "energy_above_hull_meV_per_atom": 48, "magnetic_order": "none"}, "run_times": {"this_property": ["Our DFT code, r²SCAN single point with Bader charges (6 atoms, 972 k-points): 17 s on 4 vCPUs (AMD EPYC)."]}}